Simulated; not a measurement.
{"formula": "Ba3As14", "space_group": "P2_1/c", "property": "surface energy and band edges", "of": {"face": "(0 0 1)", "terminations": ["Ba, with As at 0.27 Å beneath it as cut", "As, with BaAs3 at 1.06 Å beneath it as cut"]}, "method": {"name": "r²SCAN+rVV10 on a slab", "program": "dft"}, "notes": ["The cut breaks 10.7 Ba–As (3.33 to 3.85 Å) bonds per nm², besides 6.4 Ba–As (4.06 to 4.21 Å) contacts, for the two new faces together.", "The slab's two sides differ, so its energy and stress are their means, and any pair of numbers is in the order of the terminations.", "The slab is bare and stoichiometric. A learned potential (PET-OMat) chose its cut.", "The remaining notes are on the crystal's structure and ground state.", "The gap in r²SCAN+rVV10 is typically 20 to 30% too narrow, by our tests."], "caution": "Some of these results are doubtful; see the notes after them.", "values": {"mean_surface_energy_J_per_m2": null, "ionisation_energy_eV": null, "electron_affinity_eV": null}, "structure": {"cell": {"a": 6.866, "b": 13.671, "c": 12.18, "beta": 124.09}, "sites": [["Ba", "2a", 0, 0, 0], ["Ba", "4e", 0.1816, 0.1565, 0.3742], ["As", "4e", 0.0409, 0.1437, 0.639], ["As", "4e", 0.2587, 0.2213, 0.1322], ["As", "4e", 0.2932, 0.5031, 0.1855], ["As", "4e", 0.3155, 0.079, 0.8724], ["As", "4e", 0.3438, 0.7183, 0.7202], ["As", "4e", 0.3539, 0.686, 0.5265], ["As", "4e", 0.3899, 0.5595, 0.8238]], "relaxed_in": "r²SCAN+rVV10", "starting_structure": "a measured one from the Crystallography Open Database", "slab": {"atoms": 102, "thickness_A": 30.3, "surface_cell": {"a": 6.87, "b": 13.67, "gamma": 90.0}}}, "ground_state": {"method": "r²SCAN+rVV10", "program": "dft", "energy_above_hull_meV_per_atom": 0, "magnetic_order": "none"}, "notes_on_the_results": {"notes": ["As cut, the slab has an electric field inside, from a polar cut or from charge that passes between its sides, and it wasn't relaxed. Another termination of this face needn't have one. Such a field tilts a slab's levels, and makes its energy depend on its thickness. So its figures are unreliable, and none is given as a value."], "on_the_method": {"known_error": "None applies, since it gives no value."}}, "run_times": {"this_property": ["The learned potential PET-OMat, first guess at the structure, which DFT may not use (34 atoms): 8 s on 4 vCPUs (AMD EPYC).", "The learned potential PET-OMat, screening and relaxations of candidate slabs, 3 runs (at most 128 atoms): from 75 s (1 face) to 4.7 min (12 faces) on 16 vCPUs (Intel Xeon), summing to 8.0 min.", "r²SCAN+rVV10 relaxation in a fixed cell, 6 runs (cell with vacuum): from 57 s (68 atoms, 3 k-points, 6 steps) to 4.8 min (102 atoms, 8 k-points, 7 steps) on 16 vCPUs (AMD EPYC), summing to 14 min.", "r²SCAN+rVV10 single point, 15 runs: from 15 s (34 atoms, 18 k-points) to 8.1 min (102 atoms, 32 k-points, cell with vacuum) on 16 vCPUs (AMD EPYC), summing to 25 min.", "r²SCAN+rVV10 single point with band energies, 5 runs: from 11 s (34 atoms, 12 k-points, bands at 1 k-point) to 7.7 min (102 atoms, 15 k-points, bands at 14 k-points, cell with vacuum) on 16 vCPUs (AMD EPYC), summing to 19 min.", "HSE06 single point with band energies (34 atoms, 6 k-points, bands at 6 k-points): 54 s on 32 vCPUs (AMD EPYC).", "HSE06 single point, 2 runs (68 atoms, 2 k-points, cell with vacuum): 2.8 to 3.2 min each on 16 vCPUs (AMD EPYC).", "Together these used 19 vCPU-hours.", "These runs were for 4 cuts of its faces together."]}}